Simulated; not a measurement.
{"fragment": "Si3H8", "formula": "Si3H8", "covered_by": "Me-amd*, 3 in the cell, or 1.9 a nm²", "abbreviations": {"Me-amd": "N,N'-dimethylacetamidinate, C4H9N2"}, "face": "NiSi(111)", "about": "Part of a network of reactions for the thermal atomic layer deposition of NiSi on itself. The slab was cut from the crystal at rev-vdW-DF2's lattice (a = 5.156, b = 3.364, c = 5.600 Å), and is 8.2 Å thick, with its lowest 57% of atoms held and Ni and Si outermost. In rev-vdW-DF2 it had the lowest surface energy, by only 1 to 3%, of 39 endings of 9 low-index faces that aren't polar, each in its smallest cell, at chemical potentials midway between those of the film's equilibria with its two neighbouring solids. In rev-vdW-DF2's tests of this slab with Cl, CO and an adatom, a finer k-mesh than the energies' moved an energy of adsorption by up to 0.01 eV (0.8%), a wider cell (where the site was the same) by 0.009 eV (0.7%), and more held layers by 0.03 eV (2.3%), where the percentages are of those energies' mean size.", "method": "Plane-wave PAW DFT in our DFT code. rev-vdW-DF2 made the structures and vibrations, from starts that learned potentials proposed, and r²SCAN+rVV10, optB88-vdW and RPBE are single points on those structures. optB88-vdW is close kin to rev-vdW-DF2, so their agreement shows little. RPBE has no dispersion, so it binds large fragments too weakly, to the slab and to each other. A star marks what is adsorbed. Energies are electronic, with no zero-point energy unless they say so. PET-MAD ran with D3 dispersion. The slab is Ni56Si64, with its lowest 68 atoms held, in a cell of 1.54 nm² by 30 Å, with a dipole correction. Its k-mesh is 2×2 shifted for structures and 3×3 shifted for energies, which are extrapolated from a Gaussian smearing of 0.2 eV. Each energy had a search for lower electronic states. rev-vdW-DF2's also tested for a magnet, and the other methods have spin only where it found one. In a bond or a structure the slab's atoms are marked (s) and the layer's (l), and z is from the slab's highest atom under the layer alone. Atoms count as bonded within 1.22 times the sum of their covalent radii plus 0.1 Å, and hollows of different stacking aren't told apart. Wavenumbers are with the slab held still, so by the reduced mass the stretch of a bond to one of its atoms is too low, by up to about half where that atom is much the lighter. The layer is held still too, so the stretch of a heavy atom's bond to one of its light atoms can be several times too low. The layer's copies are spectators, and whatever the equation names is added to them. Every structure has that same count, which stay whole on the slab but are arranged anew, and its energy is taken against the layer alone, as its own search arranged it, which needn't be the lowest way. What is added can squeeze the spectators into the rest of a small cell, which can cost more than on a wide face at this coverage. Only a metal atom that is added, bare or in a complex, may bond to spectators, and not if one of its ligands is their like. Any other bond to one counts as another species, and so as another step. Whether such a layer would form, or last at a process's temperature, isn't tested here.", "the_layer_alone_in_rev-vdW-DF2": {"copies_by_their_bonds": {"C to 1 Si; N to 1 Si (×2)": 2, "N to 1 Si (×2)": 1}}, "known_errors": ["Against 9 binding energies of H, O and small molecules on Ru, Rh and Ir, derived from measurements, the mean absolute error was 0.33 eV (29% of the mean size) in rev-vdW-DF2, 0.49 (43%) in r²SCAN+rVV10, 0.33 (29%) in optB88-vdW and 0.29 (25%) in RPBE. In rev-vdW-DF2, all of them were too strong. RPBE's error is mostly that of NH₃ and two alkanes, which it binds too weakly or not at all. In rev-vdW-DF2, 7 differences between them of over 0.2 eV (0.61 on average) were 25% off, and 100% had the right sign. So rev-vdW-DF2 missed our pass mark (0.2 eV and 25%, with differences under 50% off and 85% right in sign). Trends between faces are barely tested. No measured case had a halogen, a precursor or a large ligand, or was on Mo or a compound.", "That check is of clean faces. Among spectators only two values were checked, water's binding among O on Ru and CO's barrier to burning among O on Rh (with 0.44 of a layer, against the measured 0.5), and the mean absolute error was 0.18 eV (20% of the mean size) in rev-vdW-DF2, 0.33 (37%) in r²SCAN+rVV10, 0.18 (21%) in optB88-vdW and 0.27 (30%) in RPBE. These are too few for a pass.", "A lower arrangement may exist. A fragment that is no step's reactant has seldom had such a start.", "Of 161 random states and tops on covered faces, a search twice as long from another seed found one lower by over 0.1 eV for 29 (18%), by 1.12 eV at most, and only a higher one for 25. It found one for 1 of the 2 that had none.", "In 14 random cases with no spin in the narrower cells, VASP's r²SCAN+rVV10 gave the saddles' heights over their two ends within 0.008 eV of this program's on average (1.0% of their mean size), and 0.04 eV at worst."], "search": "The learned potential PET-MAD relaxed 112 starts, and then 64 changes to the lowest. The starts brought the free molecule down onto the layer or into a hole in it, or took its poses from the clean face, so a lower form may lie behind a barrier. Some were set aside, as it broke up (12 starts); one of the slab's atoms left its site (1 start). Another learned potential relaxed the lowest again. DFT relaxed 6 of the proposed structures.", "reaction": "Si3H8(g) → Si3H8*", "its_energy_eV": {"covered": {"rev-vdW-DF2": -0.49, "r²SCAN+rVV10": -0.34, "optB88-vdW": -0.68, "RPBE": 0.3, "range": "0.98 eV, 217% of their mean size (0.34 eV without RPBE)", "signs": "differ, but only by RPBE's"}, "clean": {"rev-vdW-DF2": -0.6, "r²SCAN+rVV10": -0.63, "optB88-vdW": -0.67, "RPBE": 0.28}}, "rise_from_the_clean_face_eV": {"rev-vdW-DF2": 0.11, "r²SCAN+rVV10": 0.29, "optB88-vdW": -0.01, "RPBE": 0.02, "range": "0.30 eV, 279% of their mean size (0.30 eV without RPBE)", "signs": "too near zero to tell"}, "entrance": {"about": "A rough estimate of what it costs to get through the layer. PET-MAD pressed the molecule through the layer onto the slab and lifted it off in several ways, and DFT relaxed only the highest point of the lowest one or two, with the height of its centre held and springs that keep its bonds from stretching far, which can raise it. A point whose layer then moved by over 0.8 Å is passed over, so the easiest way in may be lower. It lay 5.7 Å from the slab. That is no saddle, it includes any rearranging of the layer, and the factor has no entropy. The layer moved by up to 0.4 Å in that relaxation, so a point further in may lie higher.", "above_the_free_molecule_eV": {"rev-vdW-DF2": 0.27, "r²SCAN+rVV10": 0.37, "optB88-vdW": 0.2, "RPBE": -0.04, "range": "0.41 eV, 186% of their mean size (0.17 eV without RPBE)", "signs": "differ, but only by RPBE's"}, "°C": [200, 300, 400], "log10_Boltzmann_factor": {"rev-vdW-DF2": [-2.9, -2.4, -2.0], "r²SCAN+rVV10": [-4.0, -3.3, -2.8], "optB88-vdW": [-2.1, -1.7, -1.5], "RPBE": [0.0, 0.0, 0.0], "range": [4.0, 3.3, 2.8], "range_without_RPBE": [1.9, 1.6, 1.3]}}, "in_rev-vdW-DF2": {"bonded": "no bond to the slab", "bonded_on_the_clean_face": "no bond to the slab", "bonds_to_the_slab_Å": "none, and the nearest contact is 2.99 Å", "own_bonds_Å": {"Si1–H2": 1.49, "Si1–H3": 1.51, "Si1–H4": 1.5, "Si1–Si5": 2.36, "Si5–H6": 1.5, "Si5–H7": 1.51, "Si5–Si8": 2.35, "Si8–H9": 1.5, "Si8–H10": 1.49, "Si8–H11": 1.5}, "bader_charge_e": -0.13, "bader_charges_e": {"Si1": 1.93, "Si5": 1.27, "Si8": 1.9}, "work_function_eV": {"the_layer_alone": 3.22, "with_it": 3.05}, "wavenumbers_cm-1": "38 42 55 65 69 105 116 156 204 366 390 419 449 455 526 549 626 669 834 849 876 892 902 911 914 2040 2069 2090 2111 2135 2139 2148 2176", "to_the_nearest_spectators_Å": ["H11–H(l) 2.39", "Si5–H(l) 3.08", "Si8–H(l) 3.44"], "structure_Å": "Si1 0.00 0.00 3.46; H2 -1.16 0.50 2.67; H3 -0.44 -0.08 4.90; H4 0.35 -1.39 3.03; Si5 1.89 1.40 3.39; H6 1.92 2.44 2.31; H7 1.91 2.16 4.69; Si8 3.77 -0.01 3.48; H9 3.72 -0.66 4.83; H10 3.76 -1.09 2.45; H11 5.08 0.72 3.41; H(l) 6.25 2.35 2.11; H(l) -0.73 2.95 2.97; H(l) 6.73 -1.68 4.01"}, "notes": ["Some of the clean face's values are from a cell of another width."], "doubts": ["Some of these results are doubtful; see the notes after them."], "notes_on_the_results": {"doubts": ["In rev-vdW-DF2 2 of 6 starts of Si3H8* didn't stay as they were. The lowest of those became SiH3SiHSiH3* + H*, 0.79 eV below the given state, which may be short-lived.", "On PET-MAD 12 of 112 starts of Si3H8* broke up, so it may split where it reaches the slab, as most of those starts put it in a ready hole in the layer. Its state is only the lowest that stayed whole.", "In rev-vdW-DF2 3 of 5 starts of Si3H8* on the clean face didn't stay as they were. The lowest of those became SiH3SiH2SiH2* + H*, 0.87 eV below the given state, which may be short-lived."]}, "run_times": ["a search for a fragment's layers with the learned potential PET-MAD (240 atoms): 5,788 s on 16 vCPUs (AMD EPYC).", "anneals by molecular dynamics, and relaxations with a learned potential, and not DFT (165 atoms): 123 s on one shared H100.", "relaxations with a learned potential, and not DFT, 2 runs (165 to 176 atoms): 2 to 4 s each on one shared H100.", "rev-vdW-DF2 relaxation of a slab in our DFT code, 11 runs (165 to 176 atoms): 221 to 859 s each on 16 vCPUs (AMD EPYC, Intel Xeon).", "rev-vdW-DF2 single point on a slab in our DFT code, with a search for lower electronic states, 6 runs (165 to 176 atoms): 77 to 2,617 s each on 16 vCPUs (AMD EPYC, Intel Xeon).", "a search for a fragment's poses with the learned potential PET-MAD (131 atoms): 1,126 s on 16 vCPUs (AMD EPYC).", "a search for a fragment's poses among spectators with the learned potential PET-MAD (176 atoms): 4,148 s on 16 vCPUs (Intel Xeon).", "r²SCAN+rVV10 single point on a slab in our DFT code, with a search for lower electronic states, 4 runs (165 to 176 atoms): 580 to 898 s each on 16 vCPUs (Intel Xeon).", "optB88-vdW single point on a slab in our DFT code, with a search for lower electronic states, 4 runs (165 to 176 atoms): 105 to 209 s each on 16 vCPUs (AMD EPYC, Intel Xeon).", "RPBE single point on a slab in our DFT code, with a search for lower electronic states, 4 runs (165 to 176 atoms): 75 to 212 s each on 16 vCPUs (AMD EPYC, Intel Xeon).", "rev-vdW-DF2 force constants of an adsorbate by finite differences in our DFT code, 2 runs (176 atoms): 739 to 2,255 s each on 16 vCPUs (AMD EPYC, Intel Xeon).", "rev-vdW-DF2 relaxation with a molecule's height held in our DFT code, with the learned potential PET-MAD choosing the steps, 2 runs (176 atoms): 394 to 411 s each on 16 vCPUs (AMD EPYC, Intel Xeon).", "a run of our DFT code that needed more memory (176 atoms): 286 s on 16 vCPUs (AMD EPYC).", "rev-vdW-DF2 single point on a slab in our DFT code, with a search for lower electronic states (176 atoms): 373 s on 32 vCPUs (AMD EPYC)."]}